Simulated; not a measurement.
{"formula": "Y2Ti2O5Se2", "space_group": "I4/mmm", "property": "dielectric response", "method": {"name": "r²SCAN perturbation theory, at 0 K", "program": "dft", "known_error": "In our tests against measurements, in r²SCAN, electronic permittivities over 5, in transition metals' compounds, were typically 16% too high (12 crystals), and static ones over 40 were from 6 to 130% too high, the largest worst (8, mostly measured at room temperature)."}, "notes": ["In our tests on crystals that have gaps under 1.5 eV and no Pb or Bi, the electronic permittivity was up to 40% off.", "The indices and the reflectance, at normal incidence, hold well below the gap and above the vibrations, and the polarisability is by Clausius and Mossotti's relation. A single permittivity is a mean over directions, and the single index and the reflectance follow from the mean electronic permittivity. The principal indices are listed lowest first, and the birefringence is their spread.", "Tensors have x along a and y in the plane of a and b, and a Born tensor is that of the atom at its site's listed position, with a row for each direction of the field. An element's sites are numbered in the structure's order.", "The listed frequencies are harmonic, at Γ and transverse, with each degenerate set given once. Stability away from Γ wasn't calculated."], "caution": "Some of these results are doubtful; see the notes after them.", "values": {"static_permittivity": 43.2, "electronic_permittivity": 6.86, "ionic_permittivity": 36.3, "refractive_index": 2.62, "principal_refractive_indices": [2.586, 2.586, 2.682], "birefringence": 0.096, "reflectance_below_the_gap": 0.2, "electronic_polarisability_Å3_per_formula_unit": 27.5, "static_permittivity_tensor": [[49.9, 0, 0], [0, 49.9, 0], [0, 0, 29.7]], "electronic_permittivity_tensor": [[6.69, 0, 0], [0, 6.69, 0], [0, 0, 7.19]], "born_charges_e": [{"site": "Y", "mean": 3.71, "tensor": [[3.98, 0, 0], [0, 3.98, 0], [0, 0, 3.18]]}, {"site": "Ti", "mean": 6.93, "tensor": [[6.37, 0, 0], [0, 6.37, 0], [0, 0, 8.07]]}, {"site": "O1", "mean": -3.72, "tensor": [[-0.88, 0, 0], [0, -0.88, 0], [0, 0, -9.4]]}, {"site": "O2", "mean": -3.22, "tensor": [[-2.03, 0, 0], [0, -5.44, 0], [0, 0, -2.21]]}, {"site": "Se", "mean": -2.34, "tensor": [[-2.44, 0, 0], [0, -2.44, 0], [0, 0, -2.14]]}], "infrared_active_frequencies_cm-1": [120, 123, 183, 209, 210, 230, 411, 509, 858], "permittivity_that_each_adds": [10.9, 4.97, 0.31, 0.31, 11.0, 5.57, 1.41, 1.04, 0.81], "other_optical_frequencies_cm-1": [59, 93, 136, 189, 203, 226, 285, 298, 353, 508, 574], "highest_polar_longitudinal_frequency_cm-1": 1015}, "structure": {"cell": {"a": 3.797, "c": 24.133}, "sites": [["Y", "4e", 0, 0, 0.3439], ["Ti", "4e", 0, 0, 0.0745], ["O", "2a", 0, 0, 0], ["O", "8g", 0, 0.5, 0.0936], ["Se", "4e", 0, 0, 0.201]], "relaxed_in": "r²SCAN", "starting_structure": "a calculated one from the Alexandria database"}, "ground_state": {"method": "r²SCAN", "program": "dft", "energy_above_hull_meV_per_atom": 0, "magnetic_order": "none"}, "notes_on_the_results": {"notes": ["The k-mesh may be coarse for the vibrations. It wasn't refined further, since a small error in their forces would change the static permittivity by under 4%.", "The least direct gap is only 0.56 eV in r²SCAN, whose gaps are usually too narrow, so the electronic permittivity and the figures that grow with it may be too large. In our tests r²SCAN's ε∞ was 7% above measurement in GaAs, but 29% in Cu₂O, whose band edge has d states.", "Of the 36.3 that the ions add to the mean permittivity, 11.0 comes from the vibration at 210 cm⁻¹ (kinetic energy 80% O and 14% Ti), 10.9 from that at 120 cm⁻¹ (60% Ti and 27% Se) and 5.57 from that at 230 cm⁻¹ (81% O and 18% Y). The polar vibrations' mean frequency, weighted by what each adds and taken over inverse squares, is 157 cm⁻¹.", "The lowest optical vibration's kinetic energy is 43% Y, 28% Se, 17% Ti and 12% O, and the highest one's 90% O.", "The structure's symmetry forbids piezoelectricity.", "The remaining notes are on the crystal's structure and ground state.", "At its size, the gap in r²SCAN is typically 20 to 40% too narrow, by our tests, and can be under half the real one."]}, "run_times": {"this_property": ["r²SCAN DFPT Γ-point phonons, permittivity and Born charges with their ground state (11 atoms, 200 k-points, further k-points of its own for the field's response): 60 s on 16 vCPUs (AMD EPYC)."]}}